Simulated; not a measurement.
{"capacitor": "A film of wurtzite Al₀.₆₇Sc₀.₃₃N (0001), 8 cation planes thick, at the polar bulk's lattice, between Ti-ended TiN(111) electrodes, with 1/3 N removed and 1/3 O added for each outermost cation at the top face", "model": "It's a periodic stack at 0 K, which starts as one domain with abrupt, coherent interfaces, though the search may move their outermost anions. One slab of the electrode joins the film's top to the next image's bottom, which shorts the capacitor. The cell's area is 27.6 Å², each plane has 3 of the film's cations, and the electrodes are strained onto it. The alloy is one ordered arrangement, with the same composition in every layer, and its rarer cations in zigzag chains of neighbours across the film, so its gap can differ from a random alloy's. Unless a change is named, the film starts stoichiometric, in whole bilayers. Polarisation is counted from the flat, layered form's, so it points to the metal-polar face.", "method": "Plane-wave PAW DFT in VASP 6.6.1 at 520 eV, with 6 irreducible k-points, Gaussian smearing of 0.15 eV and no spin. For each face the learned potential PET-MAD proposed structures, from a basin-hopping search of the registry and the outermost atoms' places, at one orientation of the electrode. Where it found several low ones, they were ranked by three DFT steps each, in a film of 6 cation planes whose middle was held as in the bulk. The whole stack's atoms and its third cell vector were then relaxed in r²SCAN+rVV10, with PET-MAD proposing the steps. Every other method is a single point on that structure. A barrier is the distance from the Fermi level to the film's band edge, extrapolated to its outermost cations along the straight line of the electrostatic potential at its middle's atoms, whose slope is the field. In a polar (001) fluorite that line is fitted with a tail from each face, which falls to 31% a plane, so its field is the one that the middle would have without the faces' distortions. r²SCAN+rVV10's edges are those of a crystal that repeats the film's middle, on a Γ-centred mesh and without spin–orbit coupling. Each other method's edges are those, moved by its difference from r²SCAN+rVV10 in the bulk. r²SCAN+rVV10, PBEsol, LDA and RPBE, whose gaps are too small, are each self-consistent in the whole stack, as is TASK, whose gap is wider. The values with HSE06's edges keep r²SCAN+rVV10's potential and Fermi level in the stack. The polarisation is the Berry phase of the crystal that repeats the middle, and the displacement field adds the electrons' response to the film's field, by PBEsol's optical permittivity. A layer's offset is null where it lacks a fifth or more of the bulk's anions. A contact is a pair within 1.2 times the sum of its covalent radii, and isn't a bond where anions lie between two metals.", "known_errors": "These ideal interfaces miss our marks against measured ones, which are rough, oxidised and full of defects. Our 52 barriers with HSE06's edges are a mean of 0.6 eV (28%) off, counting three that we couldn't calculate as wholly wrong, and their changes between electrodes 0.47 eV (94%), with 71% of signs right. In GaN the Fermi level always came out too near the valence band, by up to 1.2 eV. In our own tests, HSE06 in the whole stack differed from its edges alone by a mean of 0.15 eV, and by up to 0.7 (25%). An electrode twice as thick moved two stacks' barriers by up to 0.07 eV (3%), and Quantum ESPRESSO matched VASP's PBEsol barriers to a mean of 0.01 eV (under 1%). The barriers' changes on switching also miss our mark. Eight are a mean of 0.7 eV (130%) from measured ones, which is worse than guessing no change. SrRuO₃'s screening length on BaTiO₃ is 2.1 and 3.4 times two measured ones. An electrode twice as thick moved two stacks' changes by 0.05 eV (14 and 10%). The four built-in voltages that we checked against measurements were a mean of 1.3 V (about 190%) off, and two had the wrong sign. These energies have no measured values to be checked against. Faces of nearly the same energy can have very different barriers, and the search can miss a lower one. Between HfO₂, Hf₀.₅Zr₀.₅O₂ and ZrO₂ on one electrode, beyond the usual shift between those films, 30% of the barriers differed by over 0.25 eV (14% of their mean), and the worst by 2.5 eV, which can reverse the change on switching. So such a difference may come from the face that was found, and not from the film or electrode.", "numerical_checks": {"polarised_upwards": "The relaxation took 5 DFT points, and left a largest force of 0.022 eV/Å. A single point with spin ended with no moment over 0.05 µB. A finer k-mesh moves PBEsol's barriers by up to 0.014 eV (0.5% of its gap), and the voltage across the film from 0.165 to 0.184 V (by 11%).", "polarised_downwards": "The relaxation took 5 DFT points, and left a largest force of 0.021 eV/Å. A single point with spin ended with no moment over 0.05 µB. A finer k-mesh moves PBEsol's barriers by up to 0.010 eV (0.4% of its gap), and the voltage across the film from -1.283 to -1.298 V (by 1%)."}, "doubts": ["The electrode is strained by up to 5.6%.", "Some of these results are doubtful; see the notes after them."], "the_film's_bulk": {"lattice": "stress-free", "atoms_in_its_cell": 12, "that_cell's_r²SCAN+rVV10_edges_A": [5.636, 5.657, 4.96], "angles_deg": [90.0, 90.0, 119.9], "gaps_eV": {"r²SCAN+rVV10": 3.28, "PBEsol": 2.8, "LDA": 2.75, "RPBE": 2.94, "TASK": 3.93, "HSE06": 4.2}, "the_polar_phase's_r²SCAN+rVV10_polarisation_across_the_film_uC_per_cm2": 106.3, "its_PBEsol_optical_permittivity": 5.7}, "the_electrodes": {"crystal": "rock-salt TiN", "face": "Ti-ended TiN(111)", "r²SCAN+rVV10_bulk_a_b_c_A": [4.222, 4.222, 4.222], "principal_strains_to_fit_the_film_percent": [-5.1, -5.6], "atomic_planes": 7, "atoms_in_its_first_plane": {"Ti": 4}}, "on_switching": {"about": "Each polarity has its own lowest interfaces, so these include any change in their bonding or registry, which a real electrode may not follow. The effective screening length is ε₀ times the barrier's change over the displacement field's, and is negative where that bonding outweighs the imperfect screening.", "the_bottom_electrode": {"electron_barrier_with_the_polarisation_pointing_away_less_towards_it_eV": {"r²SCAN+rVV10": -1.17, "PBEsol": -1.06, "LDA": -1.02, "RPBE": -1.1, "TASK": -1.27, "the_methods_agree_in_sign": "yes", "PBEsol_on_a_finer_k-mesh": -1.08}, "r²SCAN+rVV10_effective_screening_length_A": -0.046}, "the_top_electrode": {"electron_barrier_with_the_polarisation_pointing_away_less_towards_it_eV": {"r²SCAN+rVV10": -0.37, "PBEsol": -0.39, "LDA": -0.38, "RPBE": -0.4, "TASK": -0.37, "the_methods_agree_in_sign": "yes", "PBEsol_on_a_finer_k-mesh": -0.4}, "r²SCAN+rVV10_effective_screening_length_A": -0.015}, "built-in_voltage_as_the_top's_electron_barrier_less_the_bottom's_interpolated_to_no_displacement_field_V": {"r²SCAN+rVV10": -0.59, "PBEsol": -0.53, "LDA": -0.52, "RPBE": -0.54, "TASK": -0.64, "the_methods_agree_in_sign": "yes"}, "mean_of_the_two_electron_barriers_upwards_less_downwards_eV": {"r²SCAN+rVV10": -0.4, "PBEsol": -0.34, "LDA": -0.32, "RPBE": -0.35, "TASK": -0.45, "the_methods_agree_in_sign": "yes"}, "energy_polarised_upwards_less_downwards_J_per_m2": {"r²SCAN+rVV10": -0.62, "PBEsol": -0.64, "LDA": -0.66, "RPBE": -0.6, "the_methods_agree_in_sign": "yes", "PBEsol_on_a_finer_k-mesh": -0.65}, "r²SCAN+rVV10_voltage_on_the_top_electrode_that_would_make_both_equally_stable_to_first_order_V": 0.28}, "what_the_change_does": {"about": "These are against the same capacitor with no change. The changed face was searched afresh, so they include any change in its reconstruction or registry, which can outweigh a small change's own effect. The N goes to N₂ and the O comes from O₂ at 0 K, with no zero-point energy or correction of the molecule's binding.", "without_the_change": "It stays polar, with 106% of the bulk's polarisation across its middle.", "polarised_upwards": {"outcome": "It stays polar, with 101% of the bulk's polarisation across its middle.", "shift_of_the_top's_electron_barrier_eV": {"r²SCAN+rVV10": -0.99, "PBEsol": -0.86, "LDA": -0.84, "RPBE": -0.89, "TASK": -1.1, "the_methods_agree_in_sign": "yes"}, "energy_of_the_change_eV_for_each_atom_replaced": {"r²SCAN+rVV10": -3.08, "PBEsol": -3.04, "LDA": -3.13, "RPBE": -3.06, "the_methods_agree_in_sign": "yes", "PBEsol_on_a_finer_k-mesh": -3.04}}, "polarised_downwards": {"outcome": "It stays polar, with 107% of the bulk's polarisation across its middle.", "shift_of_the_top's_electron_barrier_eV": {"r²SCAN+rVV10": -0.33, "PBEsol": -0.31, "LDA": -0.3, "RPBE": -0.31, "TASK": -0.35, "the_methods_agree_in_sign": "yes"}, "energy_of_the_change_eV_for_each_atom_replaced": {"r²SCAN+rVV10": -2.01, "PBEsol": -1.93, "LDA": -2.0, "RPBE": -2.03, "the_methods_agree_in_sign": "yes", "PBEsol_on_a_finer_k-mesh": -1.91}}}, "polarised_upwards": {"outcome": "It stays polar, with 101% of the bulk's polarisation across its middle.", "between_the_outermost_cation_planes_A": 17.48, "barriers_at_the_bottom_and_top_eV": {"HSE06's edges on r²SCAN+rVV10's line-up": {"for_electrons": [0.97, 1.13], "for_holes": [3.25, 3.09]}, "r²SCAN+rVV10": {"for_electrons": [0.64, 0.79], "for_holes": [2.67, 2.52]}, "PBEsol": {"for_electrons": [0.48, 0.64], "for_holes": [2.34, 2.18]}, "LDA": {"for_electrons": [0.46, 0.61], "for_holes": [2.31, 2.16]}, "RPBE": {"for_electrons": [0.55, 0.73], "for_holes": [2.41, 2.23]}, "TASK": {"for_electrons": [0.87, 1.01], "for_holes": [3.08, 2.94]}, "PBEsol_on_a_finer_k-mesh": {"for_electrons": [0.47, 0.65], "for_holes": [2.35, 2.17]}}, "upward_field_in_the_film_MV_per_cm": {"r²SCAN+rVV10": 0.9, "PBEsol": 0.9, "LDA": 0.9, "RPBE": 1.0, "TASK": 0.8}, "r²SCAN+rVV10_in_the_middle": {"upward_polarisation_of_its_structure_at_no_field_uC_per_cm2": 107.4, "upward_displacement_field_uC_per_cm2": 107.9, "strain_across_the_film_percent": 0.3}, "r²SCAN+rVV10_cation_planes_from_the_bottom": {"height_A": [0.0, 2.46, 4.93, 7.42, 9.91, 12.39, 14.87, 17.48], "cations'_offset_above_their_layer's_anions_A": [0.61, 0.5, 0.5, 0.51, 0.51, 0.51, 0.5, null], "that_offset_in_the_bulk_A": [0.5, 0.5, 0.5, 0.5, 0.5, 0.5, 0.5, 0.5], "states_at_the_Fermi_level_per_eV_and_cation": [0.052, 0.0072, 0.00076, 0.00011, 8.1e-05, 0.00055, 0.0025, 0.018], "cations'_mean_Bader_charge_e": [2.14, 2.23, 2.23, 2.23, 2.23, 2.22, 2.23, 1.55]}, "r²SCAN+rVV10_interfaces": {"bottom": {"outermost_cations_to_the_electrode's_first_plane_A": 2.46, "that_plane's_buckling_A": 0.08, "outermost_non-metals'_heights_beyond_those_cations_A": {"N": [0.17, 0.82, 0.84]}, "contacts_from_the_film_to_the_electrode": [{"pair": "N–Ti", "per_nm2": 25.3, "shortest_and_mean_A": [2.24, 2.31]}, {"pair": "Al–Ti", "per_nm2": 14.5, "shortest_and_mean_A": [2.63, 2.86]}, {"pair": "Sc–Ti", "per_nm2": 14.5, "shortest_and_mean_A": [2.69, 3.18]}], "Bader_charge_of_the_electrode's_nearer_half_e_per_nm2": 5.71, "outermost_non-metals'_mean_Bader_charges_e": {"N": -2.18}, "search": "Of 192 structures relaxed on PET-MAD, no other was distinct and low enough to try in DFT."}, "top": {"outermost_cations_to_the_electrode's_first_plane_A": 2.58, "that_plane's_buckling_A": 0.13, "outermost_non-metals'_heights_beyond_those_cations_A": {"N": [-0.66, -0.66], "O": [-0.69]}, "contacts_from_the_film_to_the_electrode": [{"pair": "Sc–Ti", "per_nm2": 21.7, "shortest_and_mean_A": [2.78, 3.68]}, {"pair": "Al–Ti", "per_nm2": 21.7, "shortest_and_mean_A": [2.94, 2.99]}], "Bader_charge_of_the_electrode's_nearer_half_e_per_nm2": 0.41, "outermost_non-metals'_mean_Bader_charges_e": {"N": -2.28, "O": -1.63}, "search": "Of 192 structures relaxed on PET-MAD, no other was distinct and low enough to try in DFT."}}, "r²SCAN+rVV10_structure": {"formula": "N35Sc8Al16O1Ti16", "cell_A": [[5.636, 0.0, 0.0], [-2.818, 4.905, 0.0], [-1.367, 2.472, 29.976]], "atoms_x_y_z_A": "Ti 1.73 3.25 -4.90; Ti 0.34 0.80 -4.89; Ti -1.08 3.27 -4.89; Ti 3.14 0.79 -4.89; N 4.55 1.63 -3.68; N 3.15 4.11 -3.66; N 0.32 4.06 -3.64; N 1.75 1.62 -3.63; Ti 1.73 4.90 -2.48; Ti 0.32 2.41 -2.48; Ti 3.16 2.51 -2.47; Ti -1.07 4.89 -2.40; N 1.71 3.12 -0.84; N 4.54 1.78 -0.82; N -0.85 4.90 -0.17; Al 2.79 1.66 -0.01; Al -0.04 3.23 0.00; Sc 2.71 4.90 0.01; N 0.14 3.06 1.84; N 2.95 1.84 1.84; N 5.49 0.00 2.18; Sc 1.98 0.00 2.31; Al -0.94 1.70 2.53; Al 1.88 3.21 2.53; N -1.02 1.80 4.38; N 1.80 3.10 4.39; N 2.06 0.00 4.51; Sc 5.60 0.00 4.83; Al 0.02 3.24 4.98; Al 2.84 1.67 4.98; N 0.09 3.13 6.86; N 2.91 1.77 6.86; N 2.69 4.90 7.00; Sc -0.88 4.90 7.37; Al -0.94 1.67 7.44; Al 1.88 3.23 7.44; N -1.01 1.77 9.33; N 1.81 3.13 9.33; N -0.79 4.90 9.53; Sc 2.76 4.90 9.88; Al 0.02 3.22 9.92; Al 2.84 1.68 9.92; N 0.11 3.12 11.80; N 2.92 1.78 11.80; N 2.69 4.90 12.05; Sc -0.84 4.90 12.34; Al -0.94 1.70 12.42; Al 1.87 3.21 12.42; N -1.03 1.80 14.29; N 1.79 3.11 14.29; N -0.78 4.90 14.51; Sc 2.75 4.90 14.72; Al 0.02 3.21 14.94; Al 2.84 1.69 14.94; O 2.58 4.90 16.79; N 2.93 1.81 16.81; N 0.11 3.09 16.81; Sc -0.90 4.90 17.38; Al 1.87 3.23 17.52; Al -0.95 1.67 17.53; Ti 0.38 2.47 20.03; Ti 3.19 2.44 20.03; Ti 1.80 4.90 20.04; Ti 1.78 0.00 20.15; N 1.79 3.27 21.25; N 3.20 0.82 21.26; N 0.37 0.84 21.26; N -1.04 3.26 21.26; Ti 1.78 1.65 22.50; Ti 0.38 4.09 22.50; Ti 4.60 1.64 22.50; Ti 3.19 4.09 22.51; N 0.37 2.46 23.78; N 1.78 0.01 23.79; N 3.19 2.46 23.80; N 4.60 0.01 23.80"}}, "polarised_downwards": {"outcome": "It stays polar, with 107% of the bulk's polarisation across its middle.", "between_the_outermost_cation_planes_A": 17.51, "barriers_at_the_bottom_and_top_eV": {"HSE06's edges on r²SCAN+rVV10's line-up": {"for_electrons": [2.15, 0.75], "for_holes": [2.19, 3.59]}, "r²SCAN+rVV10": {"for_electrons": [1.81, 0.42], "for_holes": [1.62, 3.01]}, "PBEsol": {"for_electrons": [1.54, 0.26], "for_holes": [1.4, 2.69]}, "LDA": {"for_electrons": [1.48, 0.23], "for_holes": [1.41, 2.66]}, "RPBE": {"for_electrons": [1.65, 0.34], "for_holes": [1.44, 2.75]}, "TASK": {"for_electrons": [2.14, 0.65], "for_holes": [1.93, 3.43]}, "PBEsol_on_a_finer_k-mesh": {"for_electrons": [1.54, 0.25], "for_holes": [1.4, 2.7]}}, "upward_field_in_the_film_MV_per_cm": {"r²SCAN+rVV10": -8.0, "PBEsol": -7.3, "LDA": -7.2, "RPBE": -7.5, "TASK": -8.5}, "r²SCAN+rVV10_in_the_middle": {"upward_polarisation_of_its_structure_at_no_field_uC_per_cm2": -113.8, "upward_displacement_field_uC_per_cm2": -117.8, "strain_across_the_film_percent": 0.9}, "r²SCAN+rVV10_cation_planes_from_the_bottom": {"height_A": [0.0, 2.52, 5.01, 7.51, 10.01, 12.51, 15.0, 17.51], "cations'_offset_above_their_layer's_anions_A": [-0.57, -0.54, -0.55, -0.55, -0.55, -0.54, -0.55, null], "that_offset_in_the_bulk_A": [-0.5, -0.5, -0.5, -0.5, -0.5, -0.5, -0.5, -0.5], "states_at_the_Fermi_level_per_eV_and_cation": [0.02, 0.0063, 0.0009, 0.00018, 7.7e-05, 0.00046, 0.0037, 0.065], "cations'_mean_Bader_charge_e": [1.73, 2.22, 2.23, 2.23, 2.23, 2.23, 2.23, 2.14]}, "r²SCAN+rVV10_interfaces": {"bottom": {"outermost_cations_to_the_electrode's_first_plane_A": 2.6, "that_plane's_buckling_A": 0.21, "outermost_non-metals'_heights_beyond_those_cations_A": {"N": [-0.59, -0.59, -0.53]}, "contacts_from_the_film_to_the_electrode": [{"pair": "Sc–Ti", "per_nm2": 25.3, "shortest_and_mean_A": [2.77, 3.68]}, {"pair": "Al–Ti", "per_nm2": 21.7, "shortest_and_mean_A": [3.0, 3.02]}], "Bader_charge_of_the_electrode's_nearer_half_e_per_nm2": 0.0, "outermost_non-metals'_mean_Bader_charges_e": {"N": -2.23}, "search": "PET-MAD relaxed 192 structures, and DFT tried 4. In J/m² over the chosen one they had 0.00, 0.58, 0.59, 0.72 in r²SCAN+rVV10, roughly, and 0.00, 0.15, 0.19, 0.21 on PET-MAD."}, "top": {"outermost_cations_to_the_electrode's_first_plane_A": 2.46, "that_plane's_buckling_A": 0.03, "outermost_non-metals'_heights_beyond_those_cations_A": {"N": [0.74, 0.77], "O": [0.06]}, "contacts_from_the_film_to_the_electrode": [{"pair": "N–Ti", "per_nm2": 21.7, "shortest_and_mean_A": [2.3, 2.36]}, {"pair": "O–Ti", "per_nm2": 3.6, "shortest_and_mean_A": [2.4, 2.4]}, {"pair": "Al–Ti", "per_nm2": 14.5, "shortest_and_mean_A": [2.61, 2.88]}, {"pair": "Sc–Ti", "per_nm2": 14.5, "shortest_and_mean_A": [2.67, 3.16]}], "Bader_charge_of_the_electrode's_nearer_half_e_per_nm2": 4.4, "outermost_non-metals'_mean_Bader_charges_e": {"N": -2.21, "O": -1.66}, "search": "PET-MAD relaxed 192 structures, and DFT tried 2. In J/m² over the chosen one they had 0.00, 0.31 in r²SCAN+rVV10, roughly, and 0.00, 0.20 on PET-MAD."}}, "r²SCAN+rVV10_structure": {"formula": "N35Sc8Al16O1Ti16", "cell_A": [[5.636, 0.0, 0.0], [-2.818, 4.905, 0.0], [0.123, 0.032, 30.029]], "atoms_x_y_z_A": "N 2.30 2.44 -6.34; N -1.93 4.89 -6.34; N -0.51 2.44 -6.34; N 0.89 4.89 -6.32; Ti 2.30 0.81 -5.04; Ti 3.71 3.26 -5.04; Ti 0.89 3.25 -5.04; Ti 5.13 0.80 -5.04; N -0.54 4.08 -3.80; N 3.72 1.64 -3.80; N 2.31 4.06 -3.80; N 0.90 1.62 -3.79; Ti 0.89 4.89 -2.74; Ti -0.50 2.46 -2.57; Ti 2.31 2.42 -2.57; Ti -1.96 4.90 -2.53; Al 3.76 3.25 -0.02; Al 0.95 1.64 -0.01; Sc 0.91 4.90 0.03; N -2.62 4.90 0.53; N 2.73 1.80 0.59; N -0.09 3.09 0.59; Al 2.80 1.68 2.47; Al -0.02 3.21 2.47; Sc -2.75 4.90 2.60; N 0.77 4.90 2.91; N 3.85 3.10 3.12; N 1.03 1.79 3.12; Al 3.77 3.21 4.99; Al 0.95 1.68 4.99; Sc 0.85 4.90 5.05; N -2.68 4.90 5.41; N 2.72 1.77 5.62; N -0.09 3.12 5.62; Al 2.80 1.67 7.49; Al -0.02 3.22 7.49; Sc -2.76 4.90 7.54; N 0.79 4.90 7.94; N 3.84 3.12 8.12; N 1.02 1.77 8.12; Al 3.76 3.22 9.99; Al 0.95 1.67 9.99; Sc 0.88 4.90 10.06; N -2.68 4.90 10.46; N 2.73 1.77 10.61; N -0.09 3.12 10.61; Al 2.80 1.67 12.47; Al -0.02 3.22 12.47; Sc -2.77 4.90 12.60; N 0.77 4.90 12.94; N 3.85 3.10 13.11; N 1.03 1.79 13.11; Al 3.75 3.21 14.97; Al 0.94 1.68 14.97; Sc 0.84 4.90 15.07; N -2.69 4.90 15.34; N -0.12 3.08 15.64; N 2.70 1.81 15.66; Al -0.01 3.22 17.50; Sc 0.03 0.00 17.52; Al 2.83 1.68 17.52; O 0.74 4.89 17.57; N -1.76 3.18 18.25; N 1.06 1.76 18.28; Ti 3.83 0.02 19.95; Ti -0.40 2.40 19.96; Ti 2.43 2.50 19.97; Ti 1.04 0.02 19.98; N 1.00 3.29 21.15; N 2.44 0.85 21.16; N -0.39 0.81 21.18; N -1.79 3.29 21.18; Ti 2.42 4.10 22.40; Ti 3.83 1.64 22.40; Ti -0.39 4.11 22.40; Ti 1.02 1.66 22.41"}}, "notes_on_the_results": {"doubts": ["With the film polarised downwards, in PBEsol and LDA a band edge at a face is within 0.3 eV of the Fermi level or past it, which may pin those methods there."]}, "run_times": ["r²SCAN+rVV10 relaxation of the film's bulk crystal in VASP (12 atoms): 1,844 s on 32 vCPUs (AMD EPYC).", "r²SCAN+rVV10, PBEsol, LDA, RPBE, TASK band edges of the film's bulk crystal in VASP (12 atoms): 82 s on 32 vCPUs (Intel Xeon).", "HSE06 band edges of the film's bulk crystal in VASP (12 atoms): 927 s on 32 vCPUs (AMD EPYC).", "r²SCAN+rVV10 Berry phases and PBEsol optical permittivity of the film's bulk crystal in VASP (12 atoms): 672 s on 32 vCPUs (AMD EPYC).", "r²SCAN+rVV10 relaxation of an electrode's bulk crystal in VASP (8 atoms): 752 s on 16 vCPUs (AMD EPYC).", "r²SCAN+rVV10 relaxation and single points of a molecule in VASP, 2 runs (2 atoms): 178 to 313 s each on 16 vCPUs (AMD EPYC).", "search for an interface's structure with the learned potential PET-MAD, 4 runs (52 atoms): 140 to 231 s each on 32 vCPUs (AMD EPYC, Intel Xeon).", "first relaxation of a capacitor with the learned potential PET-MAD, 9 runs (64 to 76 atoms): 10 to 30 s each on 8 vCPUs (AMD EPYC, Intel Xeon).", "r²SCAN+rVV10 relaxation of a capacitor in VASP, with steps from PET-MAD, 9 runs (64 to 76 atoms): 1,008 to 1,923 s each on 32 vCPUs (AMD EPYC, Intel Xeon).", "r²SCAN+rVV10 single point of a capacitor in VASP, with Bader charges by critic2, 3 runs (76 atoms): 509 to 546 s each on 32 vCPUs (AMD EPYC, Intel Xeon).", "PBEsol, LDA, RPBE single points of a capacitor in VASP, 3 runs (76 atoms): 446 to 489 s each on 32 vCPUs (AMD EPYC, Intel Xeon).", "PBEsol single point of a capacitor in VASP, 3 runs (76 atoms): 373 to 457 s each on 32 vCPUs (AMD EPYC, Intel Xeon).", "r²SCAN+rVV10 single point of a capacitor with spin in VASP, 3 runs (76 atoms): 959 to 1,182 s each on 32 vCPUs (AMD EPYC, Intel Xeon).", "TASK single point of a capacitor in VASP, 3 runs (76 atoms): 470 to 474 s each on 32 vCPUs (AMD EPYC, Intel Xeon).", "r²SCAN+rVV10 band edges and Berry phase of a crystal that repeats the film's middle in VASP, 3 runs (12 atoms): 88 to 105 s each on 32 vCPUs (AMD EPYC)."]}